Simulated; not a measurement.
{"formula": "Y2InSn3", "space_group": "Cmmm", "property": "relaxed structure and formation energy", "method": {"name": "r²SCAN", "program": "dft", "known_error": "On alloys and other crystals with few anions or none in our tests, it missed measured formation enthalpies by 0.05 eV per atom and volumes by 1.5% on average. Its competing phases and elements may have used one too. Put on one zero, their energies agreed within 0.13 meV per atom in nine of ten, but about one magnetic run in fifty ended in another state."}, "notes": ["A learned potential took the relaxation's first steps, and DFT finished it. No distortion of lower symmetry was looked for, except any that an order of spins or orbitals brings, so the crystal may be unstable against one.", "The values with spin–orbit coupling rest on a further run, with no atom moved. All the others leave it out.", "The hull is built from a list of measured and predicted phases of these elements, in the same method. Most of those were relaxed by a learned potential and then loosely by DFT, which in a few left the potential's cell as it was.", "In our tests the cohesive energies of 22 transition metals missed by 0.4 eV per atom on average, and a compound carries its elements' errors in proportion.", "The states at the Fermi level are averaged over about 0.1 eV.", "A label such as Sn1 counts that element's sites, in the structure's order.", "Our list of phases has no other structure of this formula, so none was compared.", "r²SCAN puts grey tin, the reference for Sn, about 0.1 eV per atom too far below white tin, the metal (against the real difference in Mehl et al., arXiv:2010.07168). So a metal's formation energy can be about 0.1 eV too high for each Sn atom, as our fit to measured intermetallics also finds, with a wide scatter. That changes its energy above the hull only where elemental Sn is a competing phase."], "values": {"formation_energy_eV_per_atom": -0.619, "energy_above_hull_meV_per_atom": 19, "cohesive_energy_eV_per_atom": 4.02, "band_gap_eV": 0.0, "states_at_fermi_level_per_eV_per_atom": 0.42, "unenhanced_sommerfeld_coefficient_mJ_per_K2_per_mol_of_atoms": 0.99, "density_g_per_cm3": 6.94, "volume_Å3_per_atom": 25.88, "magnetic_order": "none", "formation_energy_with_spin_orbit_eV_per_atom": -0.62, "band_gap_with_spin_orbit_eV": 0.0, "states_at_fermi_level_with_spin_orbit_per_eV_per_atom": 0.42, "dimensions_of_bonding": 3, "is_polar": false, "nearest_neighbours_Å": {"Sn–Sn": 3.07, "In–Sn": 3.17, "Y–Sn": 3.17}, "neighbours": {"Y": "8 Sn (2 at 3.17, 4 at 3.20 and 2 at 3.51 Å), 2 In at 3.25 Å and 2 Y at 3.83 Å", "In": "8 Sn (4 at 3.17 and 4 at 3.54 Å) and 4 Y at 3.25 Å", "Sn1": "4 In at 3.17 Å, 4 Y at 3.17 Å and 4 Sn at 3.62 Å [cuboctahedron]", "Sn2": "4 Sn (2 at 3.07 and 2 at 3.62 Å), 6 Y (4 at 3.20 and 2 at 3.51 Å) and 2 In at 3.54 Å"}, "lowest_mixture_of_other_formulas": [{"formula": "YSn2", "space_group": "Cmcm", "share_of_atoms": 0.667, "formation_energy_eV_per_atom": -0.639, "structure_is_from": "the Materials Project"}, {"formula": "YIn3", "space_group": "Pm-3m", "share_of_atoms": 0.222, "formation_energy_eV_per_atom": -0.528, "structure_is_from": "the Materials Project"}, {"formula": "YSn", "space_group": "Cmcm", "share_of_atoms": 0.111, "formation_energy_eV_per_atom": -0.853, "structure_is_by_analogy": true}], "energy_above_that_mixture_meV_per_atom": 19}, "structure": {"cell": {"a": 4.358, "b": 15.506, "c": 4.595}, "sites": [["Y", "4i", 0, 0.3515, 0], ["In", "2c", 0.5, 0, 0.5], ["Sn", "2a", 0, 0, 0], ["Sn", "4j", 0, 0.1801, 0.5]], "relaxed_in": "r²SCAN", "before_relaxation": {"source": "a calculated one from the Alexandria database", "space_group": "Cmmm", "cell": {"a": 4.383, "b": 15.366, "c": 4.642}, "sites": [["Y", "4i", 0, 0.3505, 0], ["In", "2c", 0.5, 0, 0.5], ["Sn", "2a", 0, 0, 0], ["Sn", "4j", 0, 0.1781, 0.5]]}}, "notes_on_the_results": {"notes": ["The formation energy is relative to hcp Y (ferromagnetic in r²SCAN, unlike the real metal; the moments lower it by about 40 meV per atom), tetragonal In and grey Sn.", "The relaxed crystal is itself among the listed phases, one from Alexandria.", "No lower state came from starting with parallel or opposed spins."]}, "run_times": {"relaxation_and_ground_state": ["The learned potential PET-MAD, first guess at the structure, which DFT may not use (6 atoms): 11 s on 4 vCPUs (AMD EPYC).", "r²SCAN single point, 11 runs: from 8 s (6 atoms, 240 k-points, light settings) to 23 s (12 atoms, 108 k-points, spin-polarised, light settings) on 4 vCPUs (AMD EPYC), summing to 3.0 min.", "r²SCAN single point, 2 runs (12 atoms, spin-polarised, light settings): 14 s (144 k-points) and 16 s (120 k-points) on 16 vCPUs (AMD EPYC).", "r²SCAN relaxation, 2 runs (6 atoms): 14 s (280 k-points, 6 steps) and 15 s (576 k-points, 4 steps) on 16 vCPUs (AMD EPYC).", "r²SCAN single point with band energies (6 atoms, 270 k-points, bands at 262 k-points): 11 s on 16 vCPUs (AMD EPYC).", "r²SCAN single point with density of states (6 atoms, 189 k-points, 1,512-point k-mesh for the density of states): 7 s on 16 vCPUs (AMD EPYC).", "r²SCAN+SOC single point with density of states (6 atoms, 189 k-points, 1,512-point k-mesh for the density of states): 24 s on 16 vCPUs (AMD EPYC).", "Together these used 40 vCPU-minutes."]}}